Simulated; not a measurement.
{"formula": "Ag2GaSbS4", "space_group": "Pmn2_1", "property": "spin–orbit splittings at the band edges", "method": {"name": "r²SCAN with spin–orbit coupling", "program": "dft", "known_error": "In our tests on 11 semiconductors with no atom heavier than tellurium, r²SCAN's split-off energies were typically 5% under the measured ones (in Carrier and Wei, arXiv:cond-mat/0403409), while its gaps are usually too narrow, and its spin splittings have had only one test against measurement (Sakano et al., arXiv:1205.3005)."}, "notes": ["The bands, and so the gap, were made self-consistent with spin–orbit coupling, with no atom moved.", "Coordinates of k are in the reciprocal axes of the conventional cell.", "The remaining notes are on the crystal's structure and ground state.", "r²SCAN puts Cu's and Ag's filled d levels too high, so such a compound's gap is typically 0.6 to 1.1 eV too narrow, and can close."], "values": {"r²SCAN_gap_without_the_coupling_eV": 1.47, "r²SCAN_gap_with_the_coupling_eV": 1.44, "valence_top_at": "zone-boundary point k = (0, 0.5, 0)", "conduction_bottom_at": "near k = (0, 0.48, 0.4)", "valence_spin_splitting_meV": 0, "valence_spin_splitting_coefficient_α_eV_Å": 0.06, "conduction_spin_splitting_meV": 5}, "structure": {"cell": {"a": 9.024, "b": 6.586, "c": 6.236}, "sites": [["Ag", "4b", 0.2443, 0.1884, 0], ["Ga", "2a", 0, 0.3508, 0.4972], ["Sb", "2a", 0, 0.7246, 0.9722], ["S", "2a", 0, 0.3596, 0.8721], ["S", "2a", 0, 0.6798, 0.3718], ["S", "4b", 0.2118, 0.1937, 0.4049]], "relaxed_in": "r²SCAN", "starting_structure": "a calculated one from the Alexandria database"}, "ground_state": {"method": "r²SCAN", "program": "dft", "energy_above_hull_meV_per_atom": 62, "magnetic_order": "none"}, "notes_on_the_results": {"notes": ["Without the coupling, neither edge is a threefold level that lies clear of the other bands, so no split-off energy is given.", "Spins at the valence edge: the band's two branches lie within 1 meV of each other. Near the zone-boundary point k = (0, 0.5, 0) they part by 2αk, with a linear coefficient α of 0.06 eV Å along [0 1 0], under 0.05 along [1 0 0], and next to nothing at right angles to both. The spins mix Rashba's pattern with Dresselhaus's. Their component along any one axis makes up at most 88% of their squared length, with each direction of k weighted by its splitting squared. Rashba's pattern makes up 82% of the spins' squared length, with the same weights.", "Spins at the conduction edge: the band's two branches lie 5.5 meV apart. The edge lies 0.107 Å⁻¹ from the zone-boundary point k = (0, 0.5, 0.5), where time reversal makes them meet, and 116 meV lower than the band there. That is more than the splitting, so the edge has been moved by something else, and no linear coefficient describes it."]}, "run_times": {"this_property": ["r²SCAN+SOC single point with band energies (16 atoms, 24 k-points, with a search for the band edges over many further k-points): 97 s on 16 vCPUs (AMD EPYC)."]}}